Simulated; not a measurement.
{"film": "Ir", "face": "Ir(100)", "precursor": "Ir(hfac)(CO)2", "co_reactants": ["NH3"], "abbreviations": {"Hhfac": "hexafluoroacetylacetone (enol), C5H2O2F6", "hfac": "hexafluoroacetylacetonate, C5HO2F6"}, "about": "A calculated cycle of thermal atomic layer deposition (ALD), in growth on one face of the film itself, so it says nothing of nucleation on another material. Its values are calculated, and use a measurement only where they say so. The precursor and the process may never have been tried, and volatility wasn't calculated. * marks an adsorbed species, (g) a gas and (s) a solid. Formulas show which atoms are joined, and no multiple bonds.", "caveat": "In rev-vdW-DF2's tests of this slab with Cl, CO and an adatom, a finer k-mesh than the energies' moved an energy of adsorption by up to 0.009 eV (0.5%), a wider cell (where the site was the same) by 0.02 eV (0.9%), and more held layers by 0.06 eV (3.3%), where the percentages are of those energies' mean size. This face is as it was cut. A real clean Ir(100) takes on a denser, nearly hexagonal top layer, which many adsorbates undo, and which wasn't calculated.", "series": ["Thermal ALD on Ir(100) with NH3, in which the metal's precursor changes", "Thermal ALD on Ir(100) from Ir(hfac)(CO)2, in which the co-reactant changes", "Thermal ALD from Ir(hfac)(CO)2 and NH3, in which the film or its face changes"], "conditions": "Ir(hfac)(CO)2 at 10 Pa for 2 s, then NH3 at 100 Pa for 10 s, each followed by 5 s in vacuum.", "method": {"slab": "The slab was cut from the crystal at rev-vdW-DF2's lattice (a = 3.859 Å), and is 7.7 Å thick, with its lowest 60% of atoms held. In rev-vdW-DF2 its surface energy is 22% above that of the lowest face that was tried, (111).", "dft": "Plane-wave PAW DFT in our DFT code. Each adsorbed fragment and each step was calculated alone on a slab about 11 to 14 Å wide. Learned potentials proposed poses and paths, and rev-vdW-DF2 gave the structures and the adsorbates' harmonic vibrations. r²SCAN+rVV10, optB88-vdW and RPBE are single points on those. optB88-vdW is close kin to rev-vdW-DF2, so their agreement shows little. RPBE has no dispersion, and can leave a molecule unbound on those structures, which acts as a false barrier to its landing, so its kinetics means little for bulky precursors.", "network": "The steps were listed by rule: the loss of each ligand, the scissions of small fragments, chosen transfers of H and of ligands, and the ways to volatile products. A step outside that list may be faster. A metal complex or silane that any of our cycles doses is taken only in the pose in which it lands, even where a step makes it on the face. Some have a form that is lower by 0.2 to about 2 eV, so such a step can be far too slow. A larger ligand breaks down only by the one or two routes that a rough search with the learned potential PET-MAD found easiest, and takes H in one order. That choice matters: for one Ru precursor, adding other cycles' carbon fragments cut the growth 7 to 600 times, and the precursor's own deposition thousands of times.", "rates": "Harmonic transition-state theory, on the adsorbates' own modes less a saddle's lowest, with those under 50 cm⁻¹ raised to that, and ideal gases with their full entropy. There's no tunnelling, and equivalent paths count once. Diffusion and a molecule's landing in its adsorbed state are assumed to have no barrier. An atom joins or leaves a solid, with no barrier, as a bare adatom. On a flat face a lone one usually lies well above the solid, so the last ligand may leave more easily at a real step or island. A metal atom can also do so with one of the face's O, as at a kink, and in a further run with one halogen. Either can give etching, which may or may not be real. Where DFT's layers of a compound film's own elements, or of Al or Zn, gather into islands, atoms also pass straight between those and the solids, which can speed etching as well as growth, though a step's values are a lone adatom's. Other atoms first have to leave theirs.", "simulation": "Our own mean-field rate equations, with 15 sites a nm² and nothing fitted to measurements, ran from the clean face for up to 100 cycles. Residues can go on building up for thousands, so even a growth that isn't marked as still changing may later fall, or stop. By-products never return, one with a metal, Si or B but no C or H leaves no faster than its vapour pressure in that functional allows (where it isn't also a reactant, and the calculated solids and 100 Pa of O2 can make it up; RPBE's is often many powers of ten above the others', and can give false etching), and the face keeps its structure. In a cycle, residues stay on top and block the face, and a solid that their chemical potentials favour is only noted. The precursor was also run by itself, on the steps that all its cycles on this face share, and once more with its metal's carbides, nitrides, oxides and phosphides free to grow and one atomic layer of the film within reach. Any carbon of its own can also become graphite, with no barrier, in a third such run, and in no other. In those three its own O, and its N except on a nitride, are crowded as its other fragments are. No other solid has a surface of its own, so the model can miss the growth of an oxide that ends a real window. The cycles ended sooner only where they repeated exactly, or were very slow to integrate. Any others are marked as still changing if their deposit varied by over 5% plus 0.005 atoms a nm² in the last 30, unless they swing. A swing's mean can depend on the time steps. Bare foreign adatoms that are under 1e-20 a site name no solid, unless the face also holds islands of them, or bare carbon chains.", "crowding": "A fragment's binding weakens as in DFT's layers of it, or of one with the same two or more atoms other than H, and steeply beyond the densest, which a small cell can make too sharp for a large ligand. Any other, and NH3, is raised by the layer's spreading pressure times its van der Waals footprint, and if it's volatile by at most its binding. Any attraction in DFT's layers is left out, unless single atoms gather into islands. A gas with a calculated vapour pressure counts as volatile above 1e-4 Pa, a sharp switch that can itself start or stop the growth. Only this cycle's own layers lend their curves, so another cycle on this face may crowd the same fragment differently. A molecule that may lie on top of the layer takes almost no room, so one that evaporates slowly can pile up past a layer. A metal complex's saddle is raised as its reactants are, and any other by the mean of its two sides. There are no hydrogen bonds between unlike species, so NH3 and H2O are hindered too much. In 5678 of our rev-vdW-DF2 calculations of a fragment or a saddle in a layer of another, made after this rule was chosen, the mean rise was 0.52 eV, and 0.80 eV by this rule, whose mean error was 0.50 eV (77% of the rises' mean size). 40% of those layers were of O, CO, Cl or F, and 75% on pure metals. A full layer can jam, since a step's products need their whole size in it, which can give a false lack of growth. Growth can be very sensitive to those sizes: making one residue 7% smaller cut one cycle's a hundredfold, and giving fragments that differ only in H their own sizes, in place of one, moved some onsets by over 200 K, in several functionals alike. The model also assumes that H crowds only H, that bare metal atoms crowd only each other, that a co-reactant's own O, N, halogen, Si, B, Al or Zn species crowd only each other (but for O beside a halide or oxide precursor), and that all the rest crowd each other. In DFT's layers those groups do crowd each other. The assumption stands in for a real layer's defects and for reactions on top of it, so the groups' amounts can add up to more than a real face holds. One further run has a single group. Where a layer was calculated in two cells, and its lone fragment binds more strongly in the wider one than in the narrower, that gain is left out, as is any smaller repulsion."}, "checks_against_measurements": ["This model missed our pass mark against published processes (70% of each outcome right, and temperatures within 50 K, better than guessing their median and 75% in order). So did an earlier version, whose cases guided its changes. It ran at its own doses, on flat faces, and is fitted to no case, but wasn't built blind to any. Growth counted, self-limited or not, at any temperature that the paper tried, unless one foreign solid stayed favoured. The figures are rev-vdW-DF2's. Its new cases are too few for a pass. Of 6 processes that grew the metal, it grew it in 3, but all of those are just old cases with one more dose. In 6 that grew an oxide or a nitride, it grew no metal, but nothing else either. For 7 precursors, its temperatures of decomposition were a mean 219 K from the published ones (42% of the absolute temperature; +162 K with its sign), or 120 K (23%; +40 K) if their carbon can become graphite, against 85 K for guessing their median. Many of the published ones are only upper bounds, and one is disputed. On the old cases, which are no test of the changes, it grew the metal in 19 of the 24 that did (RPBE in 4, and rev-vdW-DF2 in 2 if every adsorbate crowds every other), and wrongly in 3 of the 11 that didn't. It was off by 78 K (16%; +58 K) in 18 lowest reported temperatures of growth, against 47 K for guessing, and by 267 K (50%; +255 K) in 8 of decomposition, or 126 K (24%; +37 K) with graphite, against 86 K. Temperatures outside 50 to 650 °C count as those ends, and without graphite 9 of the 15 precursors didn't decompose below 650 °C. Most of the processes that grew the metal burn the ligands of Ru, Rh or Ir, and none confirms the model's growth from a chloride, or of a silicide or an aluminide.", "The model also missed our pass mark on published processes for Co, Cu, Ni, Pt, W and four nitrides, with no silicide or aluminide among them. They were listed beforehand, but the model was then changed after runs on closely related cycles, and a few weren't calculated. In rev-vdW-DF2 it grew the metal in 13 of 15 that did (7 if every adsorbate crowds every other, and 4 in RPBE), though two of those were only a Cu precursor's own decomposition. The count stayed at 13 until more of nitrogen's steps were added, which made it 14, but that came after these results had been seen, so the gain is no test. It grew the metal in just 2 of 12 more that had been set aside as poorer tests. It grew a conducting nitride in 2 of 10 that did, and only from 450 °C. Of 28 that gave an oxide, another nitride or nothing, it wrongly grew the conductor in 11 (4 with that crowding), and nothing in 14. With O₂ or O₃ as the only co-reactant, all 12 processes of Co, Cu, Ni and W really gave oxides, but it gave the metal in 7. It was off by a mean 122 K (23% of the absolute temperature; +89 K with its sign) in 11 lowest reported temperatures of growth, most of all on the nitrides, against 79 K for guessing their median. In 11 temperatures of decomposition, many only bounds and none on Cu or Ni, it was off by 264 K (51%; +264 K), or 135 K (26%; +84 K) with graphite, against 66 K. Those figures count as 650 °C the 2 that didn't grow below that, and the 7 that didn't decompose (1 with graphite).", "Against the tabulated enthalpies of 26 whole reactions of 12 precursors (halides, carbonyls and RuO₄), for each molecule of precursor, the mean absolute error was 1.57 eV (47% of the mean size) in rev-vdW-DF2, 1.59 (47%) in r²SCAN+rVV10, 1.94 (57%) in optB88-vdW and 1.76 (52%) in RPBE. Every one was too far uphill in every method, so the methods' spread doesn't show this error. VASP repeated three of them in all but RPBE, and was a further 0.05 to 0.36 eV uphill (2% to 13% of the error). In rev-vdW-DF2, 93 differences between them of over 0.3 eV (5.1 on average) were 15% off, and 95% had the right sign. So rev-vdW-DF2 missed our pass mark (0.5 eV and 15%). For 3 that burn two precursors' ligands, the mean absolute error was 5.53 eV (8.9% of the mean size) in rev-vdW-DF2, 4.46 (7.1%) in r²SCAN+rVV10, 5.67 (9.1%) in optB88-vdW and 4.88 (7.8%) in RPBE. So rev-vdW-DF2 missed our pass mark (the same).", "Against 15 barriers of small molecules on Ru, Rh, Ir and NiAl, derived from measurements (three are those of functionals that match molecular beams, one of them RPBE), the mean absolute error was 0.41 eV (46% of the mean size) in rev-vdW-DF2, 0.50 (55%) in r²SCAN+rVV10, 0.35 (39%) in optB88-vdW and 0.16 (18%) in RPBE. On average rev-vdW-DF2 put the 7 from the gas 0.56 eV (77%) too low, the 5 splittings on the surface 0.29 eV (31%) too low and the 3 recombinations 0.28 eV (22%) too high. In rev-vdW-DF2, 29 differences between them of over 0.2 eV (0.87 on average) were 58% off, and 86% had the right sign. So rev-vdW-DF2 missed our pass mark (0.2 eV and 25%, with differences under 50% off and 85% right in sign). RPBE met it. Trends between faces are barely tested. No measured case had a halogen, a precursor or a large ligand, or was on Mo or a silicide.", "Against 9 binding energies of H, O and small molecules on Ru, Rh and Ir, derived from measurements, the mean absolute error was 0.33 eV (29% of the mean size) in rev-vdW-DF2, 0.49 (43%) in r²SCAN+rVV10, 0.33 (29%) in optB88-vdW and 0.29 (25%) in RPBE. In rev-vdW-DF2, all of them were too strong. RPBE's error is mostly that of NH₃ and two alkanes, which it binds too weakly or not at all. In rev-vdW-DF2, 7 differences between them of over 0.2 eV (0.61 on average) were 25% off, and 100% had the right sign. So rev-vdW-DF2 missed our pass mark (0.2 eV and 25%, with differences under 50% off and 85% right in sign). Trends between faces are barely tested. No measured case had a halogen, a precursor or a large ligand, or was on Mo or a compound."], "this_network": {"fragments": 70, "steps": {"with a saddle": 103, "with no saddle on their lowest proposed path": 3, "with an estimated top": 2, "dropped, since a fragment of theirs falls apart by itself": 2, "left out for want of a value": 1}, "layers": 18, "left_out": ["C2H5* → CH3* + CH2*"]}, "how_steps_are_given": "Each functional's list is the reaction energy and the barrier (electronic, in eV), and log10 of the rate constant per second at 200, 300 and 400 °C. All are for the bare face, and count from reactants that lie apart, so crowding changes them. A rate is the constant times each reactant's coverage, and a landing's is for one site at its dose's pressure. The bonds and the prefactor are rev-vdW-DF2's, and the prefactor goes with the electronic barrier at 300 °C. The lists of fastest steps rank only scissions, chosen transfers and desorption, and not additions or most other reverse steps, which may be faster.", "cycle": {"simulation": "rev-vdW-DF2's at 375 °C", "outcome": "self-limited growth", "its last cycle's balance for each Ir atom, to two figures, without traces but with side reactions, which an endless supply of gas can make huge": "Ir(hfac)(CO)2(g) + 4.1e+06 NH3(g) → Ir(s) + 0.16 C2H4(g) + 1.7 CO2(g) + 4 HCN(g) + 0.41 CO(g) + 6.2e+06 H2(g) + 2e+06 N2(g) + 0.59 CH4(g) + 0.14 H2O(g) + 6 HF(g)", "route": "One closed route along that cycle's net flows, for one unit of Ir. Others run beside it, so its net reaction needn't be the balance.", "net": {"reaction": "Ir(hfac)(CO)2(g) + 5 NH3(g) → Ir(s) + 2 CO2(g) + 5 HCN(g) + 5/2 H2(g) + 6 HF(g)", "electronic energy, and free energy at 200, 300 and 400 °C with each gas at 1 bar, in eV": {"rev-vdW-DF2": [5.85, -1.91, -3.29, -4.67], "r²SCAN+rVV10": [7.06, -0.71, -2.08, -3.47], "optB88-vdW": [5.62, -2.14, -3.52, -4.91], "RPBE": [4.46, -3.3, -4.68, -6.07]}, "agreement": "The functionals agree on the sign at 300 °C, where they differ by up to 2.60 eV, or 77% of its mean size.", "by_other_methods": {"about": "Enthalpy at 298 K, partly from measurement. The gases and the solid's free atoms are in each method, in Gaussians, with rev-vdW-DF2's vibrations. The atoms condense by their elements' measured enthalpies of sublimation (CRC Handbook, 2000), and a compound forms from its elements in rev-vdW-DF2. It has no spin–orbit coupling, whose lowering of a heavy atom would put deposition further downhill. No rate or simulation uses it. Against the tabulated enthalpies of 12 reductions of gaseous halides and oxides by H₂, the mean absolute error was 0.46 eV (20% of the mean size) in ωB97M-V, 0.55 (23%) in ωB97M(2) and 0.35 (15%) in CCSD(T). So ωB97M-V missed our pass mark (0.5 eV and 15%). On the 26 reactions by which the slabs' methods were checked, the mean absolute error was 0.72 eV (21% of the mean size) in ωB97M-V, 0.85 (25%) in ωB97M(2) and 0.32 (9.4%) in CCSD(T). On the 3 that burn ligands, the mean absolute error was 1.68 eV (2.7% of the mean size) in ωB97M-V, 1.68 (2.7%) in ωB97M(2) and 0.32 (2.1%) in CCSD(T) (on the 1 that gave a value). No scored case had Rh or Ir.", "enthalpy_at_25_°C_eV": {"CCSD(T)": 3.71, "ωB97M-V": 4.46, "ωB97M(2)": 4.52}}}, "doses": [{"dose": "Ir(hfac)(CO)2", "sum": "Ir(hfac)(CO)2(g) → Ir(s) + 2 CO2(g) + HF(g) + 5 CF*", "steps": [{"step": "Ir(hfac)(CO)2(g) → Ir(hfac)(CO)2*", "rev-vdW-DF2": [-3.51, 0.0, 3.6, 3.5, 3.5], "r²SCAN+rVV10": [-4.24, 0.0, 3.6, 3.5, 3.5], "optB88-vdW": [-3.48, 0.0, 3.6, 3.5, 3.5], "RPBE": [-0.96, 0.0, 3.6, 3.5, 3.5]}, {"step": "Ir(hfac)(CO)2* → Ir(hfac)(CO)* + CO*, with no saddle by assumption", "note": "Many starts of Ir(hfac)(CO)2* fell apart as they relaxed on the learned potential PET-MAD, so the simulation lets it split and rejoin with no saddle, beside any path that has one. DFT didn't test that.", "reaction_energy_eV": {"r²SCAN+rVV10": -0.99, "optB88-vdW": -0.78, "RPBE": -0.8}}, {"step": "Ir(hfac)(CO)* → Ir(hfac)* + CO*", "rev-vdW-DF2": [0.02, 0.42, 8.1, 8.9, 9.5], "r²SCAN+rVV10": [-0.07, 0.46, 7.7, 8.6, 9.2], "optB88-vdW": [0.02, 0.38, 8.6, 9.3, 9.8], "RPBE": [0.12, 8.1, 8.9, 9.4], "bonds_at_the_saddle": "Ir–C 2.54 Å", "log10_prefactor": 12.6}, {"step": "Ir(hfac)* → Ir(CF3C(O)CC(CF3)O)* + H*", "rev-vdW-DF2": [-0.32, 0.82, 6.3, 7.6, 8.6], "r²SCAN+rVV10": [-0.35, 0.86, 5.9, 7.3, 8.3], "optB88-vdW": [-0.29, 0.88, 5.6, 7.0, 8.1], "RPBE": [0.74, 7.1, 8.3, 9.1], "bonds_at_the_saddle": "C–H 1.48 Å", "log10_prefactor": 14.8}, {"step": "Ir(CF3C(O)CC(CF3)O)* → Ir* + CF3C(O)CC(CF3)O*", "rev-vdW-DF2": [0.0, 3.1, 5.0, 6.3], "r²SCAN+rVV10": [-0.06, 1.08, 2.0, 4.0, 5.4], "optB88-vdW": [0.03, 0.89, 4.0, 5.7, 6.9], "RPBE": [0.08, 0.82, 4.8, 6.3, 7.4], "bonds_at_the_saddle": "Ir–O 2.90 Å", "log10_prefactor": 13.5}, {"step": "CF3C(O)CC(CF3)O* → CC(CF3)O* + CF3CO*", "rev-vdW-DF2": [-0.22, 0.98, 3.0, 4.7, 6.0], "r²SCAN+rVV10": [-0.14, 1.1, 1.7, 3.7, 5.1], "optB88-vdW": [-0.19, 0.95, 3.3, 5.0, 6.2], "RPBE": [-0.41, 0.9, 3.8, 5.4, 6.5], "bonds_at_the_saddle": "C–C 2.11 Å", "log10_prefactor": 13.3}, {"step": "CC(CF3)O* → CF3CO* + C*", "rev-vdW-DF2": [-0.89, 0.87, 4.0, 5.6, 6.7], "r²SCAN+rVV10": [-1.04, 0.9, 3.7, 5.4, 6.5], "optB88-vdW": [-0.82, 0.88, 3.9, 5.5, 6.7], "RPBE": [-0.73, 4.5, 6.0, 7.0], "bonds_at_the_saddle": "C–C 2.01 Å", "log10_prefactor": 13.2}, {"step": "CF3CO* → CCF3* + O*", "times": "2", "rev-vdW-DF2": [-0.25, 0.63, 6.6, 7.8, 8.6], "r²SCAN+rVV10": [-0.3, 0.69, 6.1, 7.3, 8.2], "optB88-vdW": [-0.22, 0.6, 7.0, 8.1, 8.8], "RPBE": [-0.25, 0.62, 6.8, 7.9, 8.7], "bonds_at_the_saddle": "O–C 2.03 Å", "log10_prefactor": 13.3}, {"step": "CCF3* → CCF2* + F*", "times": "2", "rev-vdW-DF2": [0.27, 1.05, 2.1, 4.1, 5.4], "r²SCAN+rVV10": [0.21, 1.12, 1.4, 3.4, 4.9], "optB88-vdW": [0.26, 1.02, 2.5, 4.3, 5.6], "RPBE": [1.16, 1.0, 3.1, 4.6], "bonds_at_the_saddle": "C–F 2.10 Å", "log10_prefactor": 13.3}, {"step": "CCF2* → CCF* + F*", "times": "2", "rev-vdW-DF2": [-0.26, 0.69, 5.6, 6.8, 7.7], "r²SCAN+rVV10": [-0.36, 0.71, 5.3, 6.6, 7.5], "optB88-vdW": [-0.33, 0.61, 6.5, 7.5, 8.3], "RPBE": [0.79, 4.5, 6.0, 7.0], "bonds_at_the_saddle": "C–F 1.83 Å", "log10_prefactor": 12.9}, {"step": "CCF* → CF* + C*", "times": "2", "rev-vdW-DF2": [-0.8, 0.99, 2.9, 4.7, 6.0], "r²SCAN+rVV10": [-0.94, 0.96, 3.2, 4.9, 6.2], "optB88-vdW": [-0.71, 1.05, 2.3, 4.2, 5.5], "RPBE": [-0.77, 0.99, 2.9, 4.7, 6.0], "bonds_at_the_saddle": "C–C 1.92 Å", "log10_prefactor": 13.4}, {"step": "CO* + O* → CO2*", "times": "2", "rev-vdW-DF2": [0.86, 0.95, 2.3, 4.0, 5.2], "r²SCAN+rVV10": [0.84, 1.04, 1.4, 3.3, 4.6], "optB88-vdW": [0.95, 1.0, 1.4, 3.2, 4.5], "RPBE": [1.14, 1.14, -0.6, 1.6, 3.1], "bonds_at_the_saddle": "C–O 1.71 Å", "log10_prefactor": 12.4}, {"step": "CO2* → CO2(g)", "times": "2", "rev-vdW-DF2": [0.3, 0.3, 13.0, 13.1, 13.1], "r²SCAN+rVV10": [0.59, 0.59, 10.5, 11.6, 12.3], "optB88-vdW": [0.24, 0.24, 13.0, 13.1, 13.1], "RPBE": [-0.64, 0.0, 13.0, 13.1, 13.1], "log10_prefactor": 15.7}, {"step": "C* + F* → CF*", "times": "3", "rev-vdW-DF2": [0.0, 1.31, -0.9, 1.5, 3.2], "r²SCAN+rVV10": [1.54, -3.4, -0.5, 1.5], "optB88-vdW": [0.03, 1.32, -1.0, 1.5, 3.2], "RPBE": [-0.1, 1.24, -0.1, 2.2, 3.8], "bonds_at_the_saddle": "C–F 1.84 Å", "log10_prefactor": 13.0}, {"step": "F* + H* → HF*", "rev-vdW-DF2": [0.46, 0.9, 4.2, 5.8, 7.0], "r²SCAN+rVV10": [0.71, 1.11, 1.9, 3.9, 5.4], "optB88-vdW": [0.47, 0.92, 4.0, 5.6, 6.8], "RPBE": [0.82, 5.1, 6.5, 7.6], "bonds_at_the_saddle": "F–H 1.29 Å", "log10_prefactor": 13.7}, {"step": "HF* → HF(g)", "rev-vdW-DF2": [0.18, 0.18, 11.1, 11.3, 11.4], "r²SCAN+rVV10": [0.25, 0.25, 10.4, 10.7, 10.9], "optB88-vdW": [0.2, 0.2, 10.9, 11.1, 11.3], "RPBE": [0.04, 0.04, 12.6, 12.5, 12.5], "log10_prefactor": 12.9}, {"step": "Ir* → Ir(s)", "reaction_energy_eV": {"rev-vdW-DF2": -0.85, "r²SCAN+rVV10": -0.91, "optB88-vdW": -0.74, "RPBE": -0.7}}]}, {"dose": "NH3", "sum": "5 NH3(g) + 5 CF* → 5 HCN(g) + 5/2 H2(g) + 5 HF(g)", "steps": [{"step": "NH3(g) → NH3*", "times": "5", "rev-vdW-DF2": [-1.39, 0.0, 5.3, 5.2, 5.2], "r²SCAN+rVV10": [-1.55, 0.0, 5.3, 5.2, 5.2], "optB88-vdW": [-1.37, 0.0, 5.3, 5.2, 5.2], "RPBE": [-0.86, 0.0, 5.3, 5.2, 5.2]}, {"step": "CF* → C* + F*", "times": "5", "rev-vdW-DF2": [0.0, 1.31, -0.5, 1.9, 3.5], "r²SCAN+rVV10": [1.4, -1.5, 1.1, 2.9], "optB88-vdW": [-0.03, 1.28, -0.3, 2.1, 3.7], "RPBE": [0.1, 1.34, -0.9, 1.6, 3.3], "bonds_at_the_saddle": "C–F 1.84 Å", "log10_prefactor": 13.4}, {"step": "NH3* → NH2* + H*", "times": "5", "rev-vdW-DF2": [-0.35, 1.06, 2.3, 4.0, 5.2], "r²SCAN+rVV10": [-0.46, 1.04, 2.5, 4.2, 5.3], "optB88-vdW": [-0.31, 1.11, 1.7, 3.5, 4.8], "RPBE": [-0.19, 1.21, 0.7, 2.7, 4.1], "bonds_at_the_saddle": "N–H 1.37 Å", "log10_prefactor": 13.3}, {"step": "NH2* → NH* + H*", "times": "5", "rev-vdW-DF2": [0.17, 1.25, 2.4, 4.4, 5.7], "r²SCAN+rVV10": [0.1, 1.32, 1.7, 3.7, 5.2], "optB88-vdW": [0.24, 1.3, 1.8, 3.9, 5.3], "RPBE": [0.3, 1.34, 1.5, 3.6, 5.1], "bonds_at_the_saddle": "N–H 1.49 Å", "log10_prefactor": 15.3}, {"step": "NH* → H* + N*", "times": "5", "rev-vdW-DF2": [0.27, 1.15, 2.8, 4.6, 5.9], "r²SCAN+rVV10": [0.26, 1.22, 2.0, 4.0, 5.4], "optB88-vdW": [0.3, 1.16, 2.7, 4.5, 5.8], "RPBE": [0.26, 1.09, 3.4, 5.1, 6.3], "bonds_at_the_saddle": "N–H 1.43 Å", "log10_prefactor": 14.7}, {"step": "C* + N* → CN*", "times": "5", "rev-vdW-DF2": [0.03, 1.57, -4.4, -1.4, 0.6], "r²SCAN+rVV10": [0.06, 1.68, -5.6, -2.4, -0.2], "optB88-vdW": [-0.06, 1.44, -2.9, -0.2, 1.7], "RPBE": [0.01, 1.53, -3.9, -1.0, 1.0], "bonds_at_the_saddle": "C–N 2.01 Å", "log10_prefactor": 12.4}, {"step": "CN* + H* → HCN*", "times": "5", "rev-vdW-DF2": [0.0, 0.71, 5.2, 6.6, 7.5], "r²SCAN+rVV10": [0.14, 0.79, 4.3, 5.8, 6.9], "optB88-vdW": [-0.03, 0.71, 5.2, 6.5, 7.5], "RPBE": [-0.03, 0.72, 5.2, 6.5, 7.5], "bonds_at_the_saddle": "C–H 1.44 Å", "log10_prefactor": 12.8}, {"step": "HCN* → HCN(g)", "times": "5", "rev-vdW-DF2": [2.28, 2.28, -6.6, -2.4, 0.5], "r²SCAN+rVV10": [2.52, 2.52, -9.1, -4.5, -1.3], "optB88-vdW": [2.14, 2.14, -5.0, -1.2, 1.6], "RPBE": [1.49, 1.49, 1.9, 4.6, 6.4], "log10_prefactor": 17.6}, {"step": "F* + H* → HF*", "times": "5", "values": "as above"}, {"step": "HF* → HF(g)", "times": "5", "values": "as above"}, {"step": "2 H* → H2*, with no saddle by assumption", "times": "5/2", "note": "Many starts of H2* fell apart as they relaxed on the learned potential PET-MAD, so the simulation lets it split and rejoin with no saddle, beside any path that has one. DFT didn't test that.", "reaction_energy_eV": {"rev-vdW-DF2": 1.24, "r²SCAN+rVV10": 1.51, "optB88-vdW": 1.13, "RPBE": 1.04}}, {"step": "H2* → H2(g)", "times": "5/2", "rev-vdW-DF2": [0.05, 0.05, 11.7, 11.6, 11.6], "r²SCAN+rVV10": [0.07, 0.07, 11.5, 11.5, 11.4], "optB88-vdW": [0.06, 0.06, 11.5, 11.5, 11.5], "RPBE": [-0.03, 0.0, 12.6, 12.3, 12.2], "log10_prefactor": 12.1}]}]}, "competing_reactions": {"fastest_steps_of_each_reactant_and_ligand": {"Ir(hfac)(CO)2*": [{"step": "Ir(hfac)(CO)2* → Ir(hfac)(CO)* + CO*, with no saddle by assumption", "values": "as above"}, {"step": "Ir(hfac)(CO)2* → Ir(hfac)(CO)* + CO*", "rev-vdW-DF2": [11.3, 11.5, 11.7], "r²SCAN+rVV10": [-0.99, 0.11, 11.6, 11.8, 12.0], "optB88-vdW": [-0.78, 0.13, 11.4, 11.7, 11.8], "RPBE": [-0.8, 0.12, 11.5, 11.7, 11.9], "bonds_at_the_saddle": "Ir–C 2.52 Å", "log10_prefactor": 12.8}, {"step": "Ir(hfac)(CO)2* → Ir(CF3C(O)CC(CF3)O)(CO)2* + H*", "rev-vdW-DF2": [0.6, 7.8, 8.7, 9.3], "r²SCAN+rVV10": [-0.55, 0.55, 8.3, 9.1, 9.7], "optB88-vdW": [-0.33, 0.74, 6.4, 7.5, 8.3], "RPBE": [-0.29, 5.4, 6.7, 7.6], "bonds_at_the_saddle": "C–H 1.50 Å", "log10_prefactor": 14.0}, {"step": "Ir(hfac)(CO)2* → Ir(hfac)(CO)2(g)", "rev-vdW-DF2": [3.51, 3.51, -18.6, -12.1, -7.6], "r²SCAN+rVV10": [4.24, 4.24, -26.4, -18.6, -13.1], "optB88-vdW": [3.48, 3.48, -18.3, -11.9, -7.4], "RPBE": [0.96, 0.96, 8.5, 10.3, 11.5], "log10_prefactor": 18.8}], "NH3*": [{"step": "NH3* + O* → NH2* + OH*", "rev-vdW-DF2": [-0.37, 0.52, 7.0, 7.8, 8.4], "r²SCAN+rVV10": [-0.47, 0.5, 7.2, 8.0, 8.6], "optB88-vdW": [-0.34, 0.52, 6.9, 7.8, 8.4], "RPBE": [-0.26, 0.56, 6.5, 7.4, 8.1], "bonds_at_the_saddle": "N–H 2.44 Å, H–O 0.98 Å", "log10_prefactor": 12.4}, {"step": "NH3* + NH* → 2 NH2*", "rev-vdW-DF2": [-0.52, 0.59, 6.5, 7.3, 8.0], "r²SCAN+rVV10": [-0.56, 0.65, 5.8, 6.8, 7.5], "optB88-vdW": [-0.54, 0.57, 6.7, 7.5, 8.1], "RPBE": [-0.48, 0.56, 6.8, 7.6, 8.2], "bonds_at_the_saddle": "N–H 1.29 Å, N–H 1.31 Å", "log10_prefactor": 12.5}, {"step": "NH3* + N* → NH2* + NH*", "rev-vdW-DF2": [-0.62, 0.72, 5.0, 6.1, 6.8], "r²SCAN+rVV10": [-0.72, 0.77, 4.5, 5.6, 6.5], "optB88-vdW": [-0.61, 0.68, 5.4, 6.4, 7.1], "RPBE": [-0.44, 0.75, 4.7, 5.8, 6.6], "bonds_at_the_saddle": "N–H 1.16 Å, N–H 1.50 Å", "log10_prefactor": 12.4}, {"step": "NH3* → NH2* + H*", "values": "as above"}, {"step": "NH3* → NH3(g)", "rev-vdW-DF2": [1.39, 1.39, 1.6, 4.0, 5.6], "r²SCAN+rVV10": [1.55, 1.55, -0.1, 2.5, 4.3], "optB88-vdW": [1.37, 1.37, 1.8, 4.1, 5.7], "RPBE": [0.86, 0.86, 7.3, 8.6, 9.6], "log10_prefactor": 16.2}], "CO*": [{"step": "CO* → CO(g)", "rev-vdW-DF2": [2.24, 2.24, -7.5, -3.5, -0.7], "r²SCAN+rVV10": [2.48, 2.48, -10.0, -5.6, -2.5], "optB88-vdW": [2.2, 2.2, -7.1, -3.2, -0.4], "RPBE": [1.87, 1.87, -3.6, -0.3, 2.0], "log10_prefactor": 16.2}, {"step": "CO* → C* + O*", "rev-vdW-DF2": [0.7, 2.12, -10.3, -6.5, -3.8], "r²SCAN+rVV10": [0.64, 2.19, -11.0, -7.1, -4.3], "optB88-vdW": [0.81, 2.15, -10.7, -6.8, -4.0], "RPBE": [1.04, 2.48, -14.2, -9.7, -6.5], "bonds_at_the_saddle": "C–O 2.00 Å", "log10_prefactor": 12.1}], "hfac*": [{"step": "hfac* → CHC(CF3)O* + CF3CO*", "rev-vdW-DF2": [-0.63, 0.58, 7.2, 8.2, 9.0], "r²SCAN+rVV10": [-0.76, 0.59, 7.1, 8.1, 8.9], "optB88-vdW": [-0.58, 0.59, 7.1, 8.2, 8.9], "RPBE": [-0.61, 0.5, 8.1, 9.0, 9.6], "bonds_at_the_saddle": "C–C 2.03 Å", "log10_prefactor": 13.3}, {"step": "hfac* → CF3C(O)CC(CF3)O* + H*", "rev-vdW-DF2": [-0.17, 0.81, 5.9, 7.2, 8.1], "r²SCAN+rVV10": [-0.36, 0.73, 6.8, 7.9, 8.7], "optB88-vdW": [-0.08, 0.91, 4.9, 6.4, 7.4], "RPBE": [-0.03, 0.89, 5.2, 6.6, 7.6], "bonds_at_the_saddle": "C–H 1.36 Å", "log10_prefactor": 14.4}, {"step": "hfac* + NH3* → Hhfac* + NH2*", "rev-vdW-DF2": [-0.21, 0.9, 2.8, 4.3, 5.5], "r²SCAN+rVV10": [-0.26, 0.93, 2.5, 4.1, 5.3], "optB88-vdW": [-0.17, 0.9, 2.8, 4.4, 5.5], "RPBE": [-0.01, 1.01, 1.6, 3.4, 4.6], "bonds_at_the_saddle": "N–H 2.31 Å, O–H 0.99 Å", "log10_prefactor": 12.3}]}, "the_precursor_alone": {"about": "One dose and purge of the precursor on the clean face at 400 °C, in rev-vdW-DF2's simulation.", "gases_given_off_less_taken_up_per_nm2": {"CO2(g)": 4.1, "Ir(hfac)(CO)2(g)": -2.1, "HF(g)": 2.1, "CO(g)": 0.13}, "left_on_each_nm2": {"CF*": 10}, "one_of_its_routes": "Ir(hfac)(CO)2(g) → Ir(s) + 2 CO2(g) + HF(g) + 5 CF*", "steps": [{"step": "Ir(hfac)(CO)2(g) → Ir(hfac)(CO)2*", "values": "as above"}, {"step": "Ir(hfac)(CO)2* → Ir(hfac)(CO)* + CO*, with no saddle by assumption", "values": "as above"}, {"step": "Ir(hfac)(CO)* → Ir(hfac)* + CO*", "values": "as above"}, {"step": "Ir(hfac)* → Ir(CF3C(O)CC(CF3)O)* + H*", "values": "as above"}, {"step": "Ir(CF3C(O)CC(CF3)O)* → Ir* + CF3C(O)CC(CF3)O*", "values": "as above"}, {"step": "CF3C(O)CC(CF3)O* → CC(CF3)O* + CF3CO*", "values": "as above"}, {"step": "CC(CF3)O* → CF3CO* + C*", "values": "as above"}, {"step": "CF3CO* → CCF3* + O*", "times": "2", "values": "as above"}, {"step": "CCF3* → CCF2* + F*", "times": "2", "values": "as above"}, {"step": "CCF2* → CCF* + F*", "times": "2", "values": "as above"}, {"step": "CCF* → CF* + C*", "times": "2", "values": "as above"}, {"step": "CO* + O* → CO2*", "times": "2", "values": "as above"}, {"step": "CO2* → CO2(g)", "times": "2", "values": "as above"}, {"step": "C* + F* → CF*", "times": "3", "values": "as above"}, {"step": "F* + H* → HF*", "values": "as above"}, {"step": "HF* → HF(g)", "values": "as above"}, {"step": "Ir* → Ir(s)", "values": "as above"}]}, "by_thermodynamics": {"about": "Each reactant's most favourable overall reaction by itself or with the film, whatever its rate, among the calculated solids and this network's gases, by rev-vdW-DF2's free energy at 300 °C.", "Ir(hfac)(CO)2": {"reaction": "Ir(hfac)(CO)2(g) → 5/6 IrF6(s) + 1/6 Ir(s) + 5 C(s) + 2 CO2(g) + HF(g)", "electronic energy, and free energy at 200, 300 and 400 °C with each gas at 1 bar, in eV": {"rev-vdW-DF2": [-0.59, -1.8, -2.03, -2.26], "r²SCAN+rVV10": [-0.62, -1.82, -2.05, -2.28], "optB88-vdW": [-0.9, -2.1, -2.33, -2.56], "RPBE": [0.02, -1.19, -1.42, -1.65]}, "agreement": "The functionals agree on the sign at 300 °C, where they differ by up to 0.91 eV, or 46% of its mean size."}, "NH3": {"reaction": "NH3(g) → 3/2 H2(g) + 1/2 N2(g)", "electronic energy, and free energy at 200, 300 and 400 °C with each gas at 1 bar, in eV": {"rev-vdW-DF2": [0.84, -0.01, -0.12, -0.24], "r²SCAN+rVV10": [0.99, 0.14, 0.03, -0.09], "optB88-vdW": [0.77, -0.08, -0.19, -0.31], "RPBE": [0.8, -0.05, -0.16, -0.28]}, "agreement": "The functionals disagree on the sign at 300 °C, where they differ by up to 0.22 eV, or 176% of its mean size."}}, "decomposition_in_the_gas": {"method": "Single points in Gaussian bases in our DFT code, on PBE0-D3(BJ) structures, for the single steps that a search with the learned potential OrbMol-v2 found likeliest. Saddles have transition-state theory's rates, and bonds that break without one a ceiling, from rejoining at every collision. The rates are for 10 Pa of the vapour in 100 Pa of N2, and are forward ones alone, so less is lost where the products rejoin. Surfaces, chains and routes of several steps aren't counted, and can be far faster. Against 5 measured rates of silanes' and aluminium alkyls' eliminations at high pressure, the rates were off by a mean factor of 18.1 in ωB97M-V, 19.8 in PBE0-D3(BJ) and 86.0 in r²SCAN-D4. As free-energy barriers, in ωB97M-V, 8 differences between them of over 0.2 eV (0.68 on average) were 29% off, and 100% had the right sign. So ωB97M-V missed our pass mark (tenfold, with differences under 50% off and 85% right in sign). No transition metal's rate was checked, nor the slowing at low pressure. These rates aren't in the simulation.", "Ir(hfac)(CO)2": {"fastest_at_400_°C": "Ir(hfac)(CO)2 → Ir(hfac)(CO) + CO", "log10 of a ceiling on the calculated channels' forward rate per second at 200, 300 and 400 °C": {"ωB97M-V": [-11.9, -6.6, -2.9], "PBE0-D3(BJ)": [-14.6, -9.0, -4.9], "r²SCAN-D4": [-12.3, -7.7, -4.5], "ωB97M(2)": [-13.8, -8.2, -4.3], "CCSD(T)": [-13.0, -7.5, -3.6]}}, "NH3": {"fastest_at_400_°C": "NH3 → NH2 + H", "log10 of a ceiling on the calculated channels' forward rate per second at 200, 300 and 400 °C": {"ωB97M-V": [-38.2, -29.6, -23.6], "PBE0-D3(BJ)": [-36.8, -28.6, -22.7], "r²SCAN-D4": [-36.3, -28.1, -22.3], "ωB97M(2)": [-38.4, -29.8, -23.8], "CCSD(T)": [-37.9, -29.4, -23.5]}}}}, "simulated_growth": {"about": "Simulated every 25 °C. Growth is the metal's atoms a nm² in the last cycle, and counts from 0.15. It's unlimited, as in chemical vapour deposition, if it's over 30 or if a dose of the precursor by itself still deposits over a quarter as much after 200 to 1,900 s of it, on the shared steps, which lack any traps or routes that this cycle's add. That deposit may then still be changing, by tenfold or more. What one reactant deposits otherwise is named at about that share, and etching is a net loss of the metal. Such rates assume an endless supply of gas. Self-limited growth needn't be saturated, since the cycle may clear the residues that stop a reactant by itself. A window is where growth is self-limited, the metal's share of the deposit is within 9 at.% of the film's, the precursor doesn't go on depositing with its residues, and no foreign solid is named. One is named only if it's favoured at the end of every dose (in unlimited growth, of the precursor's), among the elements and the incomplete set of compounds, nearly all binary, that were calculated. The face also has to hold over one atom a nm² of each of its foreign elements, even if only in whole ligands, so a solid may be favoured within a window too. Of several, the one that gains most for each of its atoms is named, though another may be more stable. Where the cycles swing, and no solid passes that test in all of them, one that passes it in over half of them is named. All four functionals put every checked deposition from a halide, a carbonyl or RuO4 too far uphill, by about half of its enthalpy's mean size, so a lack of growth, or etching, may be false even where they agree.", "doubt": "The precursor's carbon has no sink in the model's main runs, so any that stays shuts the face, and limits the growth by assumption. A lack of deposition by the precursor alone, or a window's upper end, is therefore no sign that it's stable. In the other limit, if its carbon can also become graphite with no barrier, which may be too easy, the precursor alone still stops up to 650 °C in rev-vdW-DF2. Other residues, or fragments that don't reach bare C, can still shut the face, so that is no sign of stability either. At 325 °C in rev-vdW-DF2; 300 to 325 °C in optB88-vdW; 375 to 400 and 475 °C in RPBE the cycles don't settle, but swing, and their mean is given. Such swings need the model's uniform layer, and may not be real. Whether rev-vdW-DF2 has a window rests on which adsorbates are assumed to crowd each other.", "rev-vdW-DF2": {"outcomes": {"50 to 300 °C": "no growth of Ir, with solid C favoured", "325 to 650 °C": "self-limited growth"}, "°C": [100, 150, 200, 250, 300, 350, 400], "Ir in a cycle": [0, 0, 0, 0, 0.034, 0.61, 1.2], "Ir from the precursor alone, with no sink for its carbon": [0, 0, 0, 0, 0, 0, 0], "Ir from the precursor alone, if its residues can form solids, and its carbon graphite, with no barrier": [0, 0.01, 0, 0, 0, 0, 0], "where_the_layer_swings_from_cycle_to_cycle_so_that_the_last_ones'_mean_is_given": "325 °C", "C left in broken ligands by its first dose": [9.4, 9.5, 10, 11, 10, 10, 10], "at_300_°C_where_the_cycles_give_no_growth": {"left_on_each_nm2": {"C*": 6.7}, "most_limiting_step": "C* + N* → CN*, in the dose and purge of NH3. Its barrier on the bare face is 1.57 eV. Made ten times faster both ways, it raises the growth a few cycles later from 0.034 to 0.19, the most of 42 tried that pile up no residue. Over the last 20 of 200 more cycles the mean growth is 0.19 with that haste, and 0.034 without."}}, "r²SCAN+rVV10": {"outcomes": {"50 to 325 °C": "no growth of Ir, with solid C favoured", "350 °C": "no growth of Ir", "375 to 650 °C": "self-limited growth"}, "°C": [100, 150, 200, 250, 300, 350, 400], "Ir in a cycle": [0, 0, 0.0087, 0.011, 0.0059, 0.084, 0.66], "Ir from the precursor alone, with no sink for its carbon": [0, 0.0055, 0, 0, 0, 0, 0], "Ir from the precursor alone, if its residues can form solids, and its carbon graphite, with no barrier": [0, 0, 0, 0, 0, 0, 0], "C left in broken ligands by its first dose": [8.6, 8.9, 9.7, 9.9, 10, 10, 10], "at_350_°C_where_the_cycles_give_no_growth": {"left_on_each_nm2": {"C*": 6.7}, "most_limiting_step": "C* + N* → CN*, in the dose and purge of NH3. Its barrier on the bare face is 1.68 eV. Made ten times faster both ways, it raises the growth a few cycles later from 0.084 to 0.23, the most of 45 tried that pile up no residue. Over the last 20 of 200 more cycles the mean growth is 0.23 with that haste, and 0.084 without."}}, "optB88-vdW": {"outcomes": {"50 to 275 °C": "no growth of Ir, with solid C favoured", "300 to 325 °C": "self-limited growth, with solid C favoured", "350 to 650 °C": "self-limited growth"}, "°C": [100, 150, 200, 250, 300, 350, 400], "Ir in a cycle": [0, 0, 0, 0, 1.4, 1.9], "Ir from the precursor alone, with no sink for its carbon": [0, 0, 0, 0, 0, 0, 0], "Ir from the precursor alone, if its residues can form solids, and its carbon graphite, with no barrier": [0, 0, 0, 0, 0, 0, 0], "still_changing_in_the_last_cycle": "275 °C", "where_the_layer_swings_from_cycle_to_cycle_so_that_the_last_ones'_mean_is_given": "300 to 325 °C", "C left in broken ligands by its first dose": [9.5, 9.4, 11, 11, 11, 11, 11], "at_275_°C_where_the_cycles_give_no_growth": {"left_on_each_nm2": {"C*": 5.3, "CF*": 1.5, "CHC*": 0.33, "CCF*": 0.088}, "most_limiting_step": "C* + N* → CN*, in the dose and purge of NH3. Its barrier on the bare face is 1.44 eV. Made ten times faster both ways, it raises the growth a few cycles later from 0.02 to 0.12, the most of 50 tried that pile up no residue. Over the last 20 of 200 more cycles the mean growth is 0.27 with that haste, and 0.02 without."}}, "RPBE": {"outcomes": {"50 to 425 °C": "no growth of Ir, with solid C favoured", "450 °C": "self-limited growth, with solid C favoured", "475 to 650 °C": "self-limited growth"}, "°C": [100, 150, 200, 250, 300, 350, 400], "Ir in a cycle": [0, 0, 0, 0, 0, 0.0052, 0.031], "Ir from the precursor alone, with no sink for its carbon": [0, 0, 0, 0, 0, 0, 0], "Ir from the precursor alone, if its residues can form solids, and its carbon graphite, with no barrier": [0, 0, 0, 0, 0, 0, 0], "where_the_layer_swings_from_cycle_to_cycle_so_that_the_last_ones'_mean_is_given": "350 to 500 °C", "C left in broken ligands by its first dose": [6.1, 8.7, 9.3, 10, 9.7, 8.9, 8.4], "at_400_°C_where_the_cycles_give_no_growth": {"left_on_each_nm2": {"C*": 6.6, "CF*": 0.1}}}, "rev-vdW-DF2, if every adsorbate crowds every other": {"50 to 525 °C": "no growth of Ir, with solid C favoured", "550 to 650 °C": "self-limited growth, with solid C favoured"}}, "one_simulated_cycle": {"about": "Cycle 5 of rev-vdW-DF2's simulation at 375 °C, on each nm². Only the largest amounts are given.", "doses": [{"dose": "Ir(hfac)(CO)2", "gases_given_off_less_taken_up": {"CO2(g)": 2.0, "Ir(hfac)(CO)2(g)": -1.1, "HF(g)": 0.75, "CO(g)": 0.47, "H2O(g)": 0.16, "H2(g)": 0.039}, "left_after_its_purge": {"CF*": 6.0, "C*": 2.7, "CCF*": 0.082}}, {"dose": "NH3", "gases_given_off_less_taken_up": {"H2(g)": 7000000, "NH3(g)": -4700000, "N2(g)": 2400000, "HF(g)": 6.1, "HCN(g)": 4.5, "CH4(g)": 0.68, "C2H4(g)": 0.18}, "left_after_its_purge": {"C*": 3.3}}]}, "simulated_window_up_to_400_°C": {"rev-vdW-DF2": "325 to 400 °C", "r²SCAN+rVV10": "375 to 400 °C", "optB88-vdW": "350 to 400 °C", "RPBE": "none", "agreement": "The functionals disagree on whether there is one.", "rev-vdW-DF2, if every adsorbate crowds every other": "none", "rev-vdW-DF2, if the steps whose tops weren't found have no barrier": "325 to 400 °C", "what the precursor's own deposition leaves of each window if its carbon can also become graphite with no barrier": {"rev-vdW-DF2": "325 to 400 °C", "r²SCAN+rVV10": "375 to 400 °C", "optB88-vdW": "350 to 400 °C"}, "caveat": "Within rev-vdW-DF2's window, a long dose of the precursor by itself favours solid C. It might go on decomposing on that solid, which the model can't show, so a real window may end far lower.", "solids_within_a_cycle": "At 375 °C rev-vdW-DF2 favours solid C after Ir(hfac)(CO)2, by 0.73 eV an atom. The model keeps such atoms on top, for another dose to remove, so a real film may be less pure, or that solid.", "self-limited growth, without the window's other conditions": {"rev-vdW-DF2": "325 to 400 °C", "r²SCAN+rVV10": "375 to 400 °C", "optB88-vdW": "300 to 400 °C", "RPBE": "none"}}}